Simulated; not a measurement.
{"formula": "Li2ThSb2", "space_group": "P-3m1", "property": "Bader charges", "method": {"name": "r²SCAN+rVV10, with Bader's analysis of the density", "program": "our DFT code", "known_error": "In our tests on over 100 crystals, our DFT code's and VASP's mean charges of an element differed by 0.01 e in the median, and by about 0.3 e at most, in perchlorates, where our DFT code's match a calculation with all the electrons."}, "notes": ["A Bader charge is not an oxidation state: in a salt it's usually smaller, and in an alloy it also counts how the atoms share the space.", "Our own script averages the atoms' charges, and gives any maximum of the density on a bond between two like atoms of a non-metal or metalloid to those atoms.", "The values leave out spin–orbit coupling.", "The remaining notes are on the crystal's structure and ground state.", "Without spin–orbit coupling, a narrow gap in r²SCAN+rVV10 of a compound of Sb, Te, Hg or Tl can be too wide as well as too narrow.", "With spin–orbit coupling a gap in r²SCAN+rVV10 is usually too narrow, so it needn't be nearer the real one than the gap without."], "values": {"mean_charges_e": {"Li": 0.87, "Th": 1.86, "Sb": -1.8}, "mean_basin_volumes_Å3": {"Li": 4.1, "Th": 25.1, "Sb": 50.3}}, "structure": {"cell": {"a": 4.556, "c": 7.446}, "sites": [["Li", "2d", "1/3", "2/3", 0.376], ["Th", "1a", 0, 0, 0], ["Sb", "2d", "1/3", "2/3", 0.7588]], "relaxed_in": "r²SCAN+rVV10", "starting_structure": "a calculated one from the Alexandria database"}, "ground_state": {"method": "r²SCAN+rVV10", "program": "our DFT code", "energy_above_hull_meV_per_atom": 10, "magnetic_order": "none"}, "run_times": {"this_property": ["Our DFT code, r²SCAN+rVV10 single point with Bader charges (5 atoms, 320 k-points): 14 s on 4 vCPUs (Intel Xeon)."]}}